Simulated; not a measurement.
{"formula": "CaMgPd2In4", "space_group": "Amm2", "property": "plasma frequency and Fermi velocity", "method": {"name": "r²SCAN", "program": "The DFT code and BoltzTraP2 26.3.1", "known_error": "In our tests on 28 metals, its plasma frequencies missed the measured ones by 13% in the median and were mostly too high, most of all in the magnets Fe and FeSn, at 1.7 and 2.6 times the measured."}, "notes": ["BoltzTraP2 interpolated the bands from 3770 irreducible k-points. The sums over the Fermi surface are at 300 K, without spin–orbit coupling. The plasma frequency is Drude's, unscreened. All electrons are taken to have one mean free path λ, which isn't calculated. Correlations that make electrons heavier are left out."], "values": {"plasma_frequency_eV": 4.82, "rms_fermi_velocity_1e5_m_per_s": 7.59, "resistivity_times_mean_free_path_1e-16_ohm_m2": 17.2, "lowest_plasma_frequency_eV": 4.24, "highest_plasma_frequency_eV": 5.5, "resistivity_times_mean_free_path_along_best_axis_1e-16_ohm_m2": 13.7, "resistivity_times_mean_free_path_along_worst_axis_1e-16_ohm_m2": 21.4}, "structure": {"cell": {"a": 7.899, "b": 4.381, "c": 10.043}, "sites": [["Ca", "2a", 0, 0, 0], ["Mg", "2b", 0.5, 0, 0.1331], ["Pd", "2a", 0, 0, 0.2852], ["Pd", "2b", 0.5, 0, 0.8522], ["In", "4c", 0.2035, 0, 0.7082], ["In", "4c", 0.3071, 0, 0.4218]], "relaxed_in": "r²SCAN", "starting_structure": "a calculated one from the Open Quantum Materials Database"}, "ground_state": {"method": "r²SCAN", "program": "dft", "energy_above_hull_meV_per_atom": 36, "magnetic_order": "none"}, "notes_on_the_results": {"notes": ["The plasma frequency is 5.50 eV along b, 4.64 along a and 4.24 along c, with a root mean square of 4.82. On their own k-mesh, these sums have 0.34 states per eV and atom at the Fermi level.", "The resistivity times λ is 13.7 × 10⁻¹⁶ Ω m² along b, 18.2 along a and 21.4 along c, with a harmonic mean of 17.2."]}, "run_times": {"this_property": ["r²SCAN single point with band energies (8 atoms, 240 k-points, bands at 90 k-points): 24 s on 4 vCPUs (AMD EPYC).", "r²SCAN single point with band energies, 9 runs (8 atoms, 240 k-points): from 14 s (bands at 228 k-points) to 46 s (bands at 1,885 k-points) on 16 vCPUs (AMD EPYC), summing to 4.4 min.", "BoltzTraP2, band interpolation and Boltzmann transport, 4 runs (8 atoms, 5 bands): from 8 s (90 irreducible k-points) to 15 s (1,400 irreducible k-points) on 4 vCPUs (Intel Xeon), summing to 40 s.", "BoltzTraP2, band interpolation and Boltzmann transport (8 atoms, 5 bands, 3,770 irreducible k-points): 70 s on 32 vCPUs (AMD EPYC).", "Together these used 1.9 vCPU-hours."]}}